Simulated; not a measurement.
{"formula": "Tl2AgPdCl6", "space_group": "I4/m", "property": "plasma frequency and Fermi velocity", "method": {"name": "r²SCAN+rVV10", "program": "The DFT code and BoltzTraP2 26.3.1", "known_error": "In our tests on 28 metals, its plasma frequencies missed the measured ones by 13% in the median and were mostly too high, most of all in the magnets Fe and FeSn, at 1.7 and 2.6 times the measured."}, "notes": ["BoltzTraP2 interpolated the bands from 910 irreducible k-points. The sums over the Fermi surface are at 300 K, without spin–orbit coupling. The plasma frequency is Drude's, unscreened. All electrons are taken to have one mean free path λ, which isn't calculated. Correlations that make electrons heavier are left out.", "These are the figures of the magnetic order that is given, and can change much with that order.", "The remaining notes are on the crystal's structure and ground state.", "Without a U, r²SCAN+rVV10 can turn an insulating oxide or halide with moments into a metal.", "r²SCAN+rVV10 can give a metal moments that are too large, or that the real one lacks, and can choose the wrong order."], "values": {"plasma_frequency_eV": 2.03, "rms_fermi_velocity_1e5_m_per_s": 4.99, "resistivity_times_mean_free_path_1e-16_ohm_m2": 63.5, "spin_polarisation_of_current_percent": 34}, "structure": {"cell": {"a": 7.002, "c": 9.989}, "sites": [["Tl", "4d", 0, 0.5, 0.25], ["Ag", "2a", 0, 0, 0], ["Pd", "2b", 0, 0, 0.5], ["Cl", "4e", 0, 0, 0.2582], ["Cl", "8h", 0.2346, 0.2804, 0]], "relaxed_in": "r²SCAN+rVV10", "starting_structure": "a calculated one from the Open Quantum Materials Database"}, "ground_state": {"method": "r²SCAN+rVV10", "program": "dft", "energy_above_hull_meV_per_atom": 0, "magnetic_order": "ferromagnetic"}, "notes_on_the_results": {"notes": ["The resistivity times λ is 63.2 × 10⁻¹⁶ Ω m² in the ab plane and 64.1 along c, with a harmonic mean of 63.5.", "The mean plasma frequency is 1.66 eV for the majority spin and 1.16 eV for the minority spin, which add in squares. In these sums the two spins have 0.09 and 0.07 states per eV and atom, with root-mean-square velocities of 5.46 and 4.32 × 10⁵ m/s. With one relaxation time, the current's spin polarisation is 34%, in favour of the majority spin."]}, "run_times": {"this_property": ["r²SCAN+rVV10 single point with band energies, 8 runs (10 atoms, 432 k-points, spin-polarised): from 24 s (bands at 301 k-points) to 92 s (bands at 320 k-points) on 16 vCPUs, summing to 6.3 min.", "BoltzTraP2, band interpolation and Boltzmann transport, 4 runs (10 atoms): from 3 s (4 bands, 301 irreducible k-points) to 5 s (4 bands, 910 irreducible k-points) on 4 vCPUs (AMD EPYC), summing to 17 s.", "Together these used 1.7 vCPU-hours."]}}